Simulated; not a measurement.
{"formula": "Ba2Ni2Sb2N", "space_group": "C2/m", "property": "relaxed structure and formation energy", "method": {"name": "r²SCAN", "program": "dft", "known_error": "On magnetic metals in our tests, it missed measured formation enthalpies by 0.08 eV per atom and volumes by 2% on average. Its competing phases and elements may have used any of our builds. Put on one zero, their energies agreed within 0.13 meV per atom in nine of ten, but about one magnetic run in fifty ended in another state."}, "notes": ["A learned potential took the relaxation's first steps, and DFT finished it. No distortion of lower symmetry was looked for, except any that an order of spins or orbitals brings, so the crystal may be unstable against one.", "The values with spin–orbit coupling rest on a further run, with no atom moved and the spins started along c. All the others leave it out.", "The hull is built from a list of measured and predicted phases of these elements, in the same method. Most of those were relaxed by a learned potential and then loosely by DFT, which in a few left the potential's cell as it was.", "In our tests the cohesive energies of 22 transition metals missed by 0.4 eV per atom on average, and a compound carries its elements' errors in proportion.", "The states at the Fermi level are averaged over about 0.1 eV.", "Our list of phases has no other structure of this formula, so none was compared."], "caution": "Some of these results are doubtful; see the notes after them.", "values": {"formation_energy_eV_per_atom": -0.704, "energy_above_hull_meV_per_atom": 9, "cohesive_energy_eV_per_atom": 4.03, "band_gap_eV": 0.0, "states_at_fermi_level_per_eV_per_atom": 0.54, "unenhanced_sommerfeld_coefficient_mJ_per_K2_per_mol_of_atoms": 1.27, "density_g_per_cm3": 6.39, "volume_Å3_per_atom": 24.12, "magnetic_order": "ferromagnetic", "kind_of_order_is_decided_in_this_method": false, "net_moment_μB_per_formula_unit": 0.36, "formation_energy_with_spin_orbit_eV_per_atom": -0.705, "band_gap_with_spin_orbit_eV": 0.0, "states_at_fermi_level_with_spin_orbit_per_eV_per_atom": 0.53, "dimensions_of_bonding": 3, "is_polar": false, "nearest_neighbours_Å": {"Ni–N": 1.76, "Ni–Sb": 2.56, "Ba–N": 2.88}, "neighbours": {"Ba": "2 N at 2.88 Å (95° apart), 4 Ni (2 at 3.28 and 2 at 3.46 Å) and 6 Sb at 3.53 to 3.83 Å", "Ni": "1 N at 1.76 Å, 3 Sb (2 at 2.56 and 1 at 2.58 Å) and 4 Ba (2 at 3.28 and 2 at 3.46 Å)", "Sb": "3 Ni (2 at 2.56 and 1 at 2.58 Å), 2 Sb at 3.49 Å and 6 Ba at 3.53 to 3.83 Å", "N": "2 Ni at 1.76 Å (180° apart) and 4 Ba at 2.88 Å [NNi₂Ba₄ octahedron, angles 85 to 95°]"}, "shortest_distances_of_other_pairs_Å": {"Ni–Ni": 3.52, "Ba–Ba": 3.88}, "lowest_mixture_of_other_formulas": [{"formula": "BaNi2Sb2", "space_group": "C2/m", "share_of_atoms": 0.476, "formation_energy_eV_per_atom": -0.601, "structure_is_by_analogy": true}, {"formula": "BaN2", "space_group": "C2/c", "share_of_atoms": 0.214, "formation_energy_eV_per_atom": -0.68, "structure_is_from": "the Materials Project"}, {"formula": "Ba5Sb4", "space_group": "Cmce", "share_of_atoms": 0.214, "formation_energy_eV_per_atom": -1.313, "structure_is_from": "the Materials Project"}, {"formula": "Ni", "share_of_atoms": 0.095}], "energy_above_that_mixture_meV_per_atom": 9}, "structure": {"cell": {"a": 12.956, "b": 4.25, "c": 7.693, "beta": 127.15}, "sites": [["Ba", "4i", 0.4473, 0, 0.1881], ["Ni", "4i", 0.1587, 0, 0.2446], ["Sb", "4i", 0.2022, 0, 0.6193], ["N", "2a", 0, 0, 0]], "relaxed_in": "r²SCAN", "before_relaxation": {"source": "a calculated one from the Alexandria database", "space_group": "C2/m", "cell": {"a": 12.864, "b": 4.293, "c": 7.753, "beta": 126.84}, "sites": [["Ba", "4i", 0.445, 0, 0.1848], ["Ni", "4i", 0.1602, 0, 0.2443], ["Sb", "4i", 0.1995, 0, 0.6154], ["N", "2a", 0, 0, 0]]}}, "notes_on_the_results": {"notes": ["The formation energy is relative to bcc Ba, ferromagnetic fcc Ni, rhombohedral Sb and N₂ molecules.", "The magnetic order is undecided, since the lowest states are too close to rank with confidence. DFT often gives a metal weak moments that the real one lacks, so this one's may not be real."]}, "run_times": {"relaxation_and_ground_state": ["The learned potential PET-OMat, first guess at the structure, which DFT may not use (7 atoms): 10 s on 4 vCPUs (AMD EPYC).", "r²SCAN single point, 7 runs (7 atoms): from 11 s (225 k-points, light settings) to 42 s (225 k-points, spin-polarised, light settings) on 4 vCPUs (AMD EPYC), summing to 2.4 min.", "r²SCAN single point, 6 runs: from 11 s to 26 s (both of those: 14 atoms, 120 k-points, spin-polarised, light settings) on 16 vCPUs (AMD EPYC), summing to 97 s.", "r²SCAN relaxation (7 atoms, 240 k-points, spin-polarised, 6 steps): 20 s on 16 vCPUs (AMD EPYC).", "r²SCAN single point with band energies (7 atoms, 540 k-points, bands at 418 k-points, spin-polarised): 42 s on 16 vCPUs (AMD EPYC).", "r²SCAN single point with density of states (7 atoms, 135 k-points, 1,080-point k-mesh for the density of states, spin-polarised): 21 s on 16 vCPUs (AMD EPYC).", "r²SCAN+SOC single point with density of states (7 atoms, 135 k-points, 1,080-point k-mesh for the density of states): 50 s on 16 vCPUs (AMD EPYC).", "Together these used 72 vCPU-minutes."]}}